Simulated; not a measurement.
{"property": "capture of carriers at a defect's level", "host": "α-quartz SiO₂", "formula": "SiO2", "space_group": "P3_221", "defect": "Sn on a site of Si next to an interstitial H", "symbol": "Sn_Si–H_i", "level": "(0/-1)", "series": ["Capture at the levels of Sn_Si–H_i in α-quartz SiO₂", "Capture at the (0/-1) level of Sn_Si in α-quartz SiO₂, alone and with a neighbouring defect", "Capture at the (0/-1) level of H_i in α-quartz SiO₂, alone and with a neighbouring defect"], "method": "Every value is calculated by DFT, and not measured, in our plane-wave PAW DFT code. Each is under its method's name: the screened hybrid HSE06; DD-r²SCAN, which is r²SCAN with a share of 1/ε∞ = 0.417 of unscreened exact exchange; the middle-range hybrid HISS; or plain r²SCAN, whose gap is too narrow. The cell has 144 sites, on r²SCAN's lattice, with one mean-value k-point and smooth cutoffs centred on 510 eV (HSE06 and HISS) and 540 eV (DD-r²SCAN and r²SCAN). Each charge's start came from a search of many sites, shapes and spins in r²SCAN and HSE06, on an earlier build. HSE06 relaxed those starts. To find two states that a downhill path joins, one charge's structure is then given the other charge and relaxed. Each method relaxed both states at those spins, and followed each along the line through the minima, with closed shells kept unpolarised. Lower electronic states were searched for at both minima's structures, and not at the other points. The points take a looser SCF tolerance than the default, which moved a test's energy by under 0.2 meV. Where the carrier leaves its orbital on the defect, the difference of the two curves is extended as a straight line. Levels have Kumagai and Oba's correction (Phys. Rev. B 89, 195205), and count from that method's own band edges. The ions beyond the cell are added, as a second vibration that a point charge displaces, to the relaxation energies, Huang–Rhys factors, light, barriers and cross-sections. Cross-sections follow Alkauskas, Yan and Van de Walle (Phys. Rev. B 90, 075202), on each method's anharmonic curves. All take HSE06's electron–phonon coupling with the bands within 26 meV of the edge, uncorrected for the cell's charge, and a point charge's Sommerfeld factor at HSE06's harmonic mean mass. That analysis is by our own code. There is no spin–orbit coupling, dispersion term, vibrational entropy or narrowing of the gap by vibrations.", "lab_check": {"result": "This kind missed most of the marks that were set before it was compared with measurements. Only its levels passed. The figures are HSE06's, mostly for Si, Ge and GaN, and no gate oxide or silicon nitride was checked.", "levels": "Passed in HSE06 and DD-r²SCAN, and missed in the other two. 55 of 57 were found, and missed by 0.13 eV on average (10% of the gap), and by up to 0.67. DD-r²SCAN's missed by 0.13, HISS's by 0.18 and r²SCAN's by 0.28. Differences within a host missed by 0.14 eV, which is 90% of their mean size, though those over 0.2 eV had the right sign in 93% of pairs. The only three in oxides (Ga₂O₃ and ZnO) were all about 0.4 eV too shallow (34 to 71% of their depth). HSE06's gaps of GaN and AlN are 8% too narrow, and the other hybrids' 5 to 16% too wide. Oxides' gaps may be further off.", "relaxation_energies": "Missed. 20 were too large by 0.17 eV on average (53% of the measured mean), as an offset and not a factor, and the other hybrids' were larger still. In GaN about 0.07 eV of that comes from how the measured ones are defined. Changes within a host were good to 28%, and those over 0.1 eV had the right sign in 96% of pairs. Ten phonon energies were 37% too low, largely as they leave out the ions beyond the cell.", "light": "Missed. All 16 energies were too low, by 0.45 eV on average (17%; DD-r²SCAN's missed by 12% and HISS's by 11%) and by up to 1.3 in ZnO, though changes over 0.2 eV within a host all had the right sign. Ten widths in GaN were within 11% on average, but their order was unreliable.", "cross_sections": "Missed badly. 30 of 44 got a value. The 16 that release under three times their relaxation energy were off by a median factor of 10, and by up to 10⁵. The other 14 were off by a median factor of about 6,000, and by up to 10¹⁰ or more, nearly all too low, as were all 7 at attractive centres.", "barriers": "Missed. The cross-sections' own had a value for only 11, which missed by 0.02 eV on average, or as much as their size. Of the 16 classical barriers on the curves, 8 were under 0.1 eV, and the rest were 0.12 to 2.3 eV. So a high barrier or a small cross-section here doesn't show that the real capture is slow."}, "known_error": "A random sample, of 69 levels of 25 defects, was repeated in HSE06 in a cell about twice as large, at one k-point. In gaps over 2 eV the levels moved by 0.3% of the gap on average, the relaxation energies by 1.5% of their mean and the barriers by 5% of theirs. In narrower gaps those were 1.3%, 7% and 27%, the last mostly in a few cases. Cross-sections typically moved under twofold, but at worst by over 10⁵ (in Ge). By the later, fuller set of those repeats, about one in nine distances between the minima, and one in seven Huang–Rhys factors, moved by 10% or more. Searching 26 crossings in all coordinates changed their barriers by about 20% of their mean, and lowered 5 by over 0.1 eV. In a small cell, VASP's HSE06 repeated 172 sums of the two relaxation energies to 0.3% of their mean in the wider gaps, and to 0.5% in the narrower. In one more it ended in another electronic state, and was 55% higher. A barrier that rests on an extended curve is rough. Searching 61 defects again, with three times the random moves, found a lower state at 7 of their 183 stable charges (4%).", "definitions": "Q is the mass-weighted distance along the straight line from the higher charge's minimum (x = 0) to the lower's (x = 1). A charge's relaxation energy is its energy at the other's structure above its own minimum. Its phonon energy is from the cell's curvature along Q about that minimum, and its Huang–Rhys factor counts the phonons in its relaxation. A barrier on the curves is the least classical energy at which the two states meet, with the carrier at its band's edge. Tunnelling or a crossing off the line can make a real activation energy far lower, and a repulsive centre's field adds to it. Marcus's is (released − λ)²/4λ, for the mean relaxation energy λ, where the two are within twofold. A capture is inverted if it releases more than the final charge's relaxation energy. Light's energies are vertical ones, between the level and that band's edge. They're given where they lie in the gap and both charges keep the carrier on the defect, and don't show that it glows. A width is at half height, for a Gaussian. It takes one vibration along the line for all those in the cell, and so is narrower than they would give wherever soft and stiff ones both take part. A cross-section is for direct capture by many phonons alone, into one final structure, and is the coefficient over √(3kT/m), with the density-of-states mass. It leaves out capture through excited or hydrogen-like states, other vibrations, Auger capture and light, so a real one can be far larger. The carrier is taken to be in its band, though many oxides trap holes by themselves. A host's atom between the sites, with an empty site beside it, has sometimes just swung aside by about 1 Å, with its bonds whole. A small v is a vacancy.", "notes_with_values_in_HSE06_unless_they_name_another_method": ["Some of these results are doubtful; see the notes after them."], "band_gap_eV": {"HSE06": 7.82, "DD-r²SCAN": 10.58, "HISS": 8.97, "r²SCAN": 6.61}, "level_above_valence_band_eV": {"HSE06": 4.42, "DD-r²SCAN": 6.21, "HISS": 5.14, "r²SCAN": 3.58}, "distance_between_the_minima_u½Å": {"HSE06": 8.32, "DD-r²SCAN": 8.42, "HISS": 8.23, "r²SCAN": 8.47}, "longest_move_of_an_atom_Å": {"HSE06": 0.52, "DD-r²SCAN": 0.56, "HISS": 0.53, "r²SCAN": 0.53}, "part_of_each_relaxation_energy_from_ions_beyond_the_cell_eV": 0.33, "states": [{"charge": 0, "net_spin_μB": 1, "structure_in_HSE06": "One Sn lies 0.84 Å from a 4-fold site of Si, with 4 O at 1.94 to 2.50 Å. One H lies between the sites, with 1 O at 0.97 Å. Those two atoms are 2.73 Å apart.", "relaxation_energy_eV": {"HSE06": 1.44, "DD-r²SCAN": 1.56, "HISS": 1.53, "r²SCAN": 1.38}, "phonon_energy_meV": {"HSE06": 26, "DD-r²SCAN": 30, "HISS": 29, "r²SCAN": 25}, "Huang_Rhys_factor": {"HSE06": 46.0, "DD-r²SCAN": 44.0, "HISS": 45.0, "r²SCAN": 45.0}}, {"charge": -1, "net_spin_μB": 0, "structure_in_HSE06": "One Sn lies between the sites, with 3 O at 2.01 to 2.14 Å. One H lies between the sites, with 1 O at 0.98 Å. Those two atoms are 2.76 Å apart.", "relaxation_energy_eV": {"HSE06": 1.82, "DD-r²SCAN": 1.96, "HISS": 1.96, "r²SCAN": 1.76}, "phonon_energy_meV": {"HSE06": 27, "DD-r²SCAN": 30, "HISS": 30, "r²SCAN": 26}, "Huang_Rhys_factor": {"HSE06": 58.0, "DD-r²SCAN": 56.0, "HISS": 58.0, "r²SCAN": 57.0}}], "electron_capture": {"reaction": "Sn_Si–H_i(0) + e⁻ → Sn_Si–H_i(-1)", "centre": "neutral", "energy_released_eV": {"HSE06": 3.4, "DD-r²SCAN": 4.37, "HISS": 3.83, "r²SCAN": 3.03}, "barrier_rests_on_an_extended_curve_in": "DD-r²SCAN and HISS", "Marcus's_barrier_eV": {"HSE06": 0.48, "DD-r²SCAN": 0.96, "HISS": 0.62, "r²SCAN": 0.34}, "emitted_light_eV": {"HSE06": 1.58, "DD-r²SCAN": 2.41, "HISS": 1.87, "r²SCAN": 1.27}, "its_width_at_0_K_eV": {"HSE06": 0.51, "r²SCAN": 0.51}, "absorbed_light_that_frees_the_carrier_eV": {"HSE06": 4.84, "DD-r²SCAN": 5.93, "HISS": 5.36, "r²SCAN": 4.41}, "doubts_on_the_cross_section": "In r²SCAN the curves cross close to the minimum at which the coupling was taken, where a coupling that is linear in the move vanishes, so the cross-section may be off tenfold or more, mostly by being too small. With the coupling at Sn_Si–H_i(-1) instead, HSE06 gives 8.7e-20 cm², though that coupling may be another orbital's.", "direct_multiphonon_cross_section_at_300_K_cm²": {"HSE06": 2.2e-21, "HISS": 1.8e-22, "r²SCAN": 9.2e-20}, "its_range_among_the_hybrids_in_decades": 1.1, "in_HSE06": {"coupling_eV_per_u½Å": 0.048, "coupling_taken_at": "Sn_Si–H_i(0)", "Sommerfeld_factor_at_300_K": 1.0, "coefficient_at_300_K_cm³_per_s": 3.7e-14, "cross_section_cm²": {"150 K": 1.1e-21, "450 K": 5.6e-21}, "its_activation_energy_near_300_K_eV": 0.04}}, "hole_capture": {"reaction": "Sn_Si–H_i(-1) + h⁺ → Sn_Si–H_i(0)", "centre": "attractive", "energy_released_eV": {"HSE06": 4.42, "DD-r²SCAN": 6.21, "HISS": 5.14, "r²SCAN": 3.58}, "barrier_rests_on_an_extended_curve_in": "DD-r²SCAN, HISS and r²SCAN", "barrier_on_the_curves_eV": {"HSE06": "not found, as too few points count", "DD-r²SCAN": "over 2.5", "HISS": "over 2.5"}, "Marcus's_barrier_eV": {"HSE06": 1.19, "DD-r²SCAN": "over 2.5", "HISS": 1.65, "r²SCAN": 0.64}, "emitted_light_eV": {"HSE06": 2.98, "DD-r²SCAN": 4.65, "HISS": 3.61, "r²SCAN": 2.2}, "absorbed_light_that_frees_the_carrier_eV": {"HSE06": 6.25, "DD-r²SCAN": 8.17, "HISS": 7.11, "r²SCAN": 5.34}, "doubts_on_the_cross_section": "An attractive centre often captures much faster through its hydrogen-like states.", "direct_multiphonon_cross_section_at_300_K_cm²": {"HISS": "under 1e-24", "r²SCAN": 7.8e-22}, "in_HSE06": {"coupling_eV_per_u½Å": 0.0099, "coupling_taken_at": "Sn_Si–H_i(0)", "Sommerfeld_factor_at_300_K": 63.0}}, "agreement_between_methods": {"the_level_lies": {"in the gap's upper half": "HSE06, DD-r²SCAN, HISS and r²SCAN"}, "the_lower_barrier_on_the_curves_is": {"the electron's": "DD-r²SCAN, HISS and r²SCAN"}, "the_electron's_capture_is": {"inverted": "HSE06, DD-r²SCAN, HISS and r²SCAN"}, "the_hole's_capture_is": {"inverted": "HSE06, DD-r²SCAN, HISS and r²SCAN"}, "range_of_λ_among_the_hybrids_as_percent_of_its_mean": 7}, "atoms_in_HSE06": {"orbital_that_takes_the_carrier": "By Löwdin's projections at x = 0.4 and one k-point, which can make like atoms differ, it has 59% on Sn1 (mostly s), 10% on O4 (mostly p), 9% on O3 (mostly p) and 9% on O2 (mostly p), and 1% on the half of the atoms that is furthest from the defect.", "bonds_and_near_distances_that_change_most_Å_from_0_to_-1": ["O1–Sn1 2.499 → 3.359", "O4–Sn1 2.005 → 2.135", "O3–Sn1 1.956 → 2.032", "O2–Sn1 1.942 → 2.010", "Si1–O1 1.636 → 1.580", "Si1–O6 1.600 → 1.622"], "columns": "atom | place at x = 0, in Å from the defect's middle | move to x = 1, in Å | moments at x = 0 and 1, in μB | Bader charges likewise", "nearest_atoms": ["Sn1 | 0.79 0.98 -0.52 | 0.38 0.32 -0.15 | 0.49 0.00 | 2.00 1.46", "H1 | -0.79 -0.98 0.52 | 0.20 0.38 -0.23 | 0.00 0.00 | 0.65 0.68", "O1 | -0.78 -0.18 1.05 | -0.13 -0.38 0.16 | 0.00 0.00 | -1.46 -1.51", "O2 | 1.75 1.10 1.17 | -0.30 -0.19 0.12 | 0.11 0.00 | -1.49 -1.54", "O3 | -0.72 2.22 -0.49 | 0.03 -0.14 0.02 | 0.11 0.00 | -1.48 -1.54", "O4 | 0.24 -0.80 -1.25 | 0.06 0.21 0.12 | 0.13 0.00 | -1.48 -1.55", "Si1 | -2.20 0.22 1.75 | -0.03 -0.11 0.01 | 0.00 0.00 | 3.35 3.35", "O6 | -1.98 1.33 2.88 | -0.01 -0.08 0.01 | 0.00 0.00 | -1.67 -1.68"]}, "curves_in_HSE06": {"columns": "x | Q in u½Å | the cell's energy in eV above its own minimum, of Sn_Si–H_i(0) | of Sn_Si–H_i(-1). Brackets mark a point that the curve leaves out, as one charge's electrons are changing their state there or before it, and a dash one that wasn't obtained.", "points": ["-0.63 | -5.28 | 2.603 | (5.071)", "-0.46 | -3.86 | 1.394 | 3.726", "-0.31 | -2.54 | 0.602 | 2.699", "-0.18 | -1.51 | 0.210 | 2.083", "0.00 | 0.00 | 0.000 | 1.492", "0.20 | 1.66 | 0.195 | 1.211", "0.40 | 3.33 | 0.548 | 1.045", "0.60 | 4.99 | 0.742 | 0.699", "0.80 | 6.66 | (0.812) | 0.230", "1.00 | 8.32 | (1.107) | 0.000", "1.16 | 9.69 | (1.698) | 0.182", "1.30 | 10.81 | (2.420) | 0.590", "1.47 | 12.21 | (3.539) | 1.365", "1.67 | 13.87 | (4.932) | 2.539"]}, "host_crystal": {"primitive_cell_Å": ["4.9192 0.0000 0.0000", "-2.4596 4.2602 0.0000", "0.0000 0.0000 5.4160"], "supercell_matrix": [[-2, 1, 0], [-2, -3, 0], [2, 1, 2]], "nearest_image_Å": 13, "means_over_directions_in_r²SCAN": {"optical_permittivity": 2.4, "static_permittivity": 4.5, "mean_longitudinal_optical_phonon_meV": 124}, "masses_of_one_band_and_valley_in_HSE06": {"electron": {"density_of_states": 0.49, "harmonic_mean": 0.49}, "hole": {"density_of_states": 4.2, "harmonic_mean": 3.0}}}, "notes_on_the_results": {"notes_with_values_in_HSE06_unless_they_name_another_method": ["In Sn_Si–H_i(-1), Sn has left its site.", "When the lowest Sn_Si–H_i(-1) was given a hole, it relaxed to a state 0.17 eV above the lowest Sn_Si–H_i(0).", "In HSE06, DD-r²SCAN, HISS and r²SCAN the curves leave out one or more points at or between the minima, from where the energy or slope breaks from their trend, so barriers beyond that are less sure.", "In DD-r²SCAN an atom ended over 0.25 Å from its start, so the values are for another structure than HSE06's.", "A level that involves a strongly relaxed state can depend on the cell. "]}, "run_times": ["HSE06 relaxation and search for lower electronic states in our DFT code, 4 runs (145 atoms): 19 to 33 s each on one H100.", "HSE06 in our DFT code: both charges' relaxations, the points of both curves, and the searches for lower electronic states (145 atoms): 127 s on one H100.", "HSE06 relaxation of the perfect supercell, and band edges in the primitive cell, in our DFT code (144 atoms): 15 s on one H200.", "HSE06 electron–phonon couplings with the band edges in our DFT code (145 atoms): 115 s on one H100.", "DD-r²SCAN in our DFT code: both charges' relaxations, the points of both curves, and the searches for lower electronic states (145 atoms): 187 s on one H100.", "DD-r²SCAN relaxation of the perfect supercell, and band edges in the primitive cell, in our DFT code (144 atoms): 14 s on one H200.", "HISS in our DFT code: both charges' relaxations, the points of both curves, and the searches for lower electronic states (145 atoms): 179 s on one H100.", "HISS relaxation of the perfect supercell, and band edges in the primitive cell, in our DFT code (144 atoms): 24 s on one H200.", "r²SCAN in our DFT code: both charges' relaxations, the points of both curves, and the searches for lower electronic states (145 atoms): 547 s on 32 vCPUs (AMD EPYC 9755).", "r²SCAN relaxation of the perfect supercell, and band edges in the primitive cell, in our DFT code (144 atoms): 10 s on 32 vCPUs (AMD EPYC)."]}